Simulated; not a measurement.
{"formula": "Th2(CN2)N2", "space_group": "I4/mmm", "property": "band gap", "method": {"name": "HSE06, without phonons or spin–orbit coupling, but for the values that name the coupling", "program": "dft", "known_error": "In our tests on 150 semiconductors to which it gave 1 to 4 eV, HSE06 missed the measured gap by 0.3 eV on average, and was up to about 1 eV too narrow in ionic ones."}, "notes": ["HSE06's band edges were sought on its k-mesh, at points where the ground state's bands lie at or near their edges, and where its own levels pointed to a narrower gap. So a place that symmetry doesn't fix is usually taken from those bands, and is only rough.", "The change that spin–orbit coupling makes to the gap is from HSE06 made self-consistent with it.", "Coordinates of k are in the reciprocal axes of the conventional cell."], "values": {"band_gap_eV": 2.16, "gap_type": "indirect", "valence_top_at": "near k = (0.29, 0.29, 1)", "conduction_bottom_at": "zone-boundary point k = (0, 0, 1)", "least_direct_gap_eV": 2.35, "least_direct_gap_at": "zone-boundary point k = (0, 0, 1)", "band_gap_with_spin_orbit_eV": 2.13, "least_direct_gap_with_spin_orbit_eV": 2.23}, "structure": {"cell": {"a": 3.887, "c": 15.275}, "sites": [["Th", "4e", 0, 0, 0.3303], ["C", "2a", 0, 0, 0], ["N", "4d", 0, 0.5, 0.25], ["N", "4e", 0, 0, 0.081]], "relaxed_in": "r²SCAN", "starting_structure": "a calculated one from the Alexandria database"}, "ground_state": {"method": "r²SCAN", "program": "dft", "energy_above_hull_meV_per_atom": 150, "band_gap_eV": 1.58, "band_gap_with_spin_orbit_eV": 1.54, "magnetic_order": "none"}, "notes_on_the_results": {"notes": ["The remaining notes are on the crystal's structure and ground state.", "The crystal lies 150 meV per atom above another structure of this formula, one from our own calculations in space group P-3m1."]}, "run_times": {"this_property": ["HSE06 single point with band energies, 2 runs (7 atoms): 8 s (75 k-points, bands at 2 k-points) and 9 s (72 k-points, bands at 1 k-point) on 16 vCPUs (AMD EPYC).", "HSE06+SOC single point with band energies (7 atoms, 75 k-points, bands at 2 k-points): 46 s on 16 vCPUs (AMD EPYC).", "Together these used 17 vCPU-minutes."]}}